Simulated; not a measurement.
{"formula": "Sc4CoIn", "space_group": "Immm", "property": "electric field gradients and quadrupole couplings", "method": {"name": "r²SCAN", "program": "dft", "known_error": "These runs use the DFT code's usual PAW data, as the ground state did."}, "notes": ["The gradients are for atoms at rest. Vzz is the tensor's principal value of largest size. A coupling is the size of eQVzz/h, for the isotope's tabulated quadrupole moment Q (Stone, IAEA, INDC(NDS)-0833, 2021). A site's number counts its element's sites in the structure's order.", "Spin–orbit coupling is left out, which can move the gradients at and beside In. In our tests it moved some heavy elements' by next to nothing, and Bi's in Bi₂Se₃ by over half.", "The gradients are those of the magnetic state, whose order, uneven filling of the orbitals or slight distortion can give a site a gradient or an asymmetry that the structure's symmetry forbids. Where it makes a site's atoms differ, the largest is given. An NQR line leaves out the hyperfine field of that order, which would split it.", "The remaining notes are on the crystal's structure and ground state.", "r²SCAN puts the magnetic metals Cr, Fe and Co too low in energy beside many of their compounds, so one that has been made can seem unstable, most of all where that element is among its competing phases."], "caution": "Some of these results are doubtful; see the notes after them.", "values": {"sites": {"Sc1": {"Vzz_1e21_V_per_m2": -2.83, "asymmetry": 0.48, "isotope": "45Sc", "quadrupole_coupling_size_MHz": 15.0, "highest_NQR_line_MHz": 3.15}, "Sc2": {"Vzz_1e21_V_per_m2": 3.36, "asymmetry": 0.21, "isotope": "45Sc", "quadrupole_coupling_size_MHz": 17.9, "highest_NQR_line_MHz": 3.81}, "Sc3": {"Vzz_1e21_V_per_m2": -1.63, "asymmetry": 0.76, "isotope": "45Sc", "quadrupole_coupling_size_MHz": 8.69, "highest_NQR_line_MHz": 1.75}, "Co": {"Vzz_1e21_V_per_m2": 8.24, "asymmetry": 0.51, "isotope": "59Co", "quadrupole_coupling_size_MHz": 83.7, "highest_NQR_line_MHz": 17.4}, "In": {"Vzz_1e21_V_per_m2": -8.89, "asymmetry": 0.33, "Vzz_axis": "along c", "isotope": "115In", "quadrupole_coupling_size_MHz": 166, "highest_NQR_line_MHz": 27.4}}}, "structure": {"cell": {"a": 5.353, "b": 6.683, "c": 14.28}, "sites": [["Sc", "4g", 0, 0.2888, 0], ["Sc", "4i", 0, 0, 0.1749], ["Sc", "8l", 0, 0.2589, 0.3829], ["Co", "4e", 0.2598, 0, 0], ["In", "4j", 0.5, 0, 0.3051]], "relaxed_in": "r²SCAN", "starting_structure": "a calculated one from the Alexandria database"}, "ground_state": {"method": "r²SCAN", "program": "dft", "energy_above_hull_meV_per_atom": 18, "magnetic_order": "antiferromagnetic"}, "notes_on_the_results": {"notes": ["By Löwdin's projections in the DFT code, In's p orbital along the axis of Vzz holds 1.10 electrons, and the two across it 1.04 each on average. These counts move charge from anions to cations, so they compare only between sites with like neighbours, and to about 0.03 electron. In our tests an imbalance of under 0.2 electron followed the gradient poorly.", "At Sc1, Sc2, Sc3 and Co, a coarser mesh of k-points may change the gradient by up to a quarter, or by 0.04 × 10²¹ V/m² where it is small.", "The remaining notes are on the crystal's structure and ground state.", "The crystal's relaxation began in space group C2/c with 12 atoms in the primitive cell, and ended within 0.03 Å of the higher symmetry of space group Immm.", "DFT often gives a metal weak moments that the real one lacks, so this one's may not be real."]}, "run_times": {"this_property": ["r²SCAN single point with electric field gradients (24 atoms, 384 k-points, spin-polarised): 3.6 min on 60 vCPUs (Intel Xeon).", "r²SCAN single point with electric field gradients on a coarser k-mesh as a check (24 atoms, 192 k-points, spin-polarised): 13 min on 16 vCPUs (Intel Xeon).", "r²SCAN single point, 2 runs (24 atoms, 192 k-points, spin-polarised): 3.2 to 5.4 min each on 16 vCPUs (AMD EPYC).", "Together these used 9.4 vCPU-hours."]}}